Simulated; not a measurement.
{"formula": "SrSbS2F", "space_group": "P4/nmm", "property": "orbital make-up of the electronic states", "method": {"name": "r²SCAN+rVV10, with Löwdin's projections of the states", "program": "our DFT code", "known_error": "In our tests on 61 crystals, our DFT code and VASP agreed within 0.05 eV on a centre and 1 point on a share nine times in ten, but another choice of orbitals often changes a share by 10 to 60% of itself, and typically moves a centre by 0.1 eV, or by 0.3 for an early metal's d and 0.7 for a metal's p."}, "notes": ["Our DFT code projects the states on free atoms' orbitals, made orthogonal by Löwdin's method, and our own script averages over energy, so counts and shares are approximate.", "A shell's centre is the mean energy of the middle 80% of its filled states, over all its element's atoms, and its marks are the means around their 10% and 90% points. Its count includes its share of the bonds, so a formally empty shell has one too.", "What a shell has below the lowest energy that is counted, as in the 2s bands of N, O and F, is left out, so its count can be short.", "Energies are from the valence-band top, and states are counted down to −12 eV, or −17 for Sb 5s. A shell may have gaps between its marks, so its centre is a mean and needn't be a level. Weight in a distant band can pull a mark far out, and the centre too.", "The shares of the highest filled and the lowest empty state are means over any states that are degenerate with them. Those within 0.3 eV can differ, since a flatter band nearby can outweigh that state.", "The rest of the states lies in shells that aren't named, such as most elements' outer s, or in no orbital, as between the atoms. Most metals' empty p shells aren't projected on, so their neighbours' counts and shares take in part of that weight.", "The empty d shell of Sr is projected on for the shares, and not for the counts.", "The d shell of Sr is wide enough to take in part of the neighbours' states, so its weight in the filled states can be too high.", "These states are calculated without spin–orbit coupling, which would split Sb 5p."], "caution": "The crystal's structure or ground state is in some doubt; see the notes after the results.", "structure": {"origin_choice": 2, "cell": {"a": 3.967, "c": 13.76}, "sites": [["Sr", "2c", 0.25, 0.25, 0.1061], ["Sb", "2c", 0.25, 0.25, 0.6329], ["S", "2c", 0.25, 0.25, 0.3824], ["S", "2c", 0.25, 0.25, 0.8059], ["F", "2a", 0.75, 0.25, 0]], "relaxed_in": "r²SCAN+rVV10", "starting_structure": "a calculated one from the Open Quantum Materials Database"}, "values": {"filled_shells": {"Sb 5s": {"electrons_per_atom": 1.9, "centre_eV": -8.81, "lower_mark_eV": -13.7, "upper_mark_eV": -1.8}, "Sb 5p": {"electrons_per_atom": 2.0, "centre_eV": -3.92, "lower_mark_eV": -5.6, "upper_mark_eV": -1.8}, "S 3p": {"electrons_per_atom": 4.8, "centre_eV": -2.72, "lower_mark_eV": -5.5, "upper_mark_eV": -1.3}, "F 2p": {"electrons_per_atom": 5.8, "centre_eV": -5.05, "lower_mark_eV": -5.7, "upper_mark_eV": -4.3}}, "shares_within_0.3_eV_of_the_valence_band_top_percent": {"S 3p": 56, "Sb 5s": 21, "Sb 5p": 18, "Sr 4d": 1, "the rest": 5}, "shares_within_0.3_eV_of_the_conduction_band_bottom_percent": {"Sb 5p": 65, "S 3p": 14, "Sr 4d": 2, "Sb 5s": 1, "the rest": 18}, "shares_of_the_highest_filled_state_percent": {"S 3p": 64, "Sb 5s": 25, "Sb 5p": 8, "Sr 4d": 1, "the rest": 2}, "shares_of_the_lowest_empty_state_percent": {"Sb 5p": 69, "S 3p": 7, "Sr 4d": 1, "the rest": 23}}, "ground_state": {"method": "r²SCAN+rVV10", "program": "our DFT code", "energy_above_hull_meV_per_atom": 38, "magnetic_order": "none"}, "notes_on_the_results": {"notes": ["The remaining notes are on the crystal's structure and ground state.", "The crystal lies 38 meV per atom above another structure of this formula, one from OQMD in space group P-1.", "In r²SCAN+rVV10, a gap as narrow as this crystal's is often half the real one, or less."]}, "run_times": {"this_property": ["Our DFT code, r²SCAN+rVV10 single point with density of states, 2 runs (10 atoms, 192 k-points, 784-point k-mesh for the density of states): 14 s each on 16 vCPUs (AMD EPYC).", "Of these, the runs added for the analysis of the shells (methods run: r²SCAN+rVV10) used 3.7 vCPU-minutes.", "Of these, the runs added for the analysis of the band edges (methods run: r²SCAN+rVV10) used 3.7 vCPU-minutes.", "A calculation may also rest on runs that weren't added for it."]}}